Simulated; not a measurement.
{"formula": "TiSnO4", "space_group": "Cmmm", "property": "Seebeck coefficient against doping and temperature", "of": {"carriers": "holes"}, "method": {"name": "Boltzmann equation at a constant relaxation time, on r²SCAN's bands with spin–orbit coupling", "program": "Our DFT code and BoltzTraP2 26.3.1"}, "notes": ["BoltzTraP2 interpolated the bands from 141 k-points that symmetry leaves distinct, and misses further points near the edges by about 1 meV.", "Each mass is that of one parabolic band with as many holes and the same conductivity or Seebeck coefficient.", "The values without an axis are for grains of all orientations side by side.", "While one sign of carrier conducts, the coefficient depends on how the relaxation time changes with energy, and not on its length. The second set of values has scattering in proportion to the density of states, which in doped crystals missed measurements by more, nearly always falling short, and sometimes had the wrong sign.", "Doping only moves the Fermi level in the static crystal's bands, which is crude at 10²¹ per cm³. Phonon drag and polarons are left out, and whether the crystal can be so doped or so heated isn't calculated.", "The remaining notes are on the crystal's structure and ground state.", "The gap in r²SCAN is typically 20 to 30% too narrow, by our tests."], "caution": "Some of these results are doubtful; see the notes after them.", "values": {"net_doping_per_cm3": [1e+18, 1e+19, 1e+20, 1e+21], "seebeck_coefficient_microvolt_per_K": {"300 K": [560, 363, 177, 54], "600 K": [654, 456, 262, 102], "900 K": [711, 513, 318, 143]}, "seebeck_coefficient_with_scattering_by_density_of_states_microvolt_per_K": {"300 K": [507, 311, 133, 26], "600 K": [598, 400, 209, 56], "900 K": [650, 452, 257, 84]}, "seebeck_coefficient_by_axis_microvolt_per_K": {"a": {"300 K": [562, 365, 179, 55], "600 K": [656, 458, 264, 103], "900 K": [712, 514, 318, 141]}, "b": {"300 K": [558, 361, 175, 50], "600 K": [649, 451, 257, 95], "900 K": [703, 505, 309, 133]}, "c": {"300 K": [561, 364, 178, 56], "600 K": [657, 459, 266, 109], "900 K": [720, 522, 327, 157]}}, "conductivity_over_relaxation_time_1e18_per_ohm_m_s": {"300 K": [0.016, 0.16, 1.6, 14], "600 K": [0.015, 0.15, 1.5, 14], "900 K": [0.014, 0.14, 1.4, 13]}, "conductivity_over_relaxation_time_by_axis_1e18_per_ohm_m_s": {"a": {"300 K": [0.018, 0.18, 1.8, 16], "600 K": [0.017, 0.17, 1.7, 16], "900 K": [0.016, 0.16, 1.6, 15]}, "b": {"300 K": [0.018, 0.18, 1.7, 14], "600 K": [0.016, 0.16, 1.6, 14], "900 K": [0.015, 0.15, 1.4, 13]}, "c": {"300 K": [0.013, 0.13, 1.3, 12], "600 K": [0.013, 0.13, 1.2, 12], "900 K": [0.012, 0.12, 1.2, 11]}}, "fermi_level_below_the_valence_band_top_eV": {"300 K": [-0.1, -0.04, 0.03, 0.2], "600 K": [-0.26, -0.14, -0.02, 0.18], "900 K": [-0.45, -0.27, -0.08, 0.16]}, "conductivity_mass_in_electron_masses": {"300 K": [1.7, 1.7, 1.8, 2.0], "600 K": [1.8, 1.8, 1.9, 2.1], "900 K": [2.0, 2.0, 2.0, 2.2]}, "seebeck_mass_in_electron_masses": {"300 K": [1.7, 1.7, 1.7, 1.8], "600 K": [1.7, 1.7, 1.7, 1.8], "900 K": [1.8, 1.8, 1.8, 1.9]}, "highest_power_factor_over_relaxation_time_1e10_W_per_m_K2_s": {"300 K": 5.3, "600 K": 15, "900 K": 27}, "doping_at_that_power_factor_per_cm3": {"300 K": 2e+20, "600 K": 6e+20, "900 K": 1e+21}, "seebeck_coefficient_at_that_power_factor_microvolt_per_K": {"300 K": 130, "600 K": 130, "900 K": 143}, "gap_of_these_bands_eV": 2.21}, "structure": {"cell": {"a": 6.619, "b": 6.643, "c": 3.071}, "sites": [["Ti", "2a", 0, 0, 0], ["Sn", "2c", 0.5, 0, 0.5], ["O", "4g", 0.2969, 0, 0], ["O", "4j", 0, 0.1871, 0.5]], "relaxed_in": "r²SCAN", "starting_structure": "a calculated one from the Materials Project"}, "ground_state": {"method": "r²SCAN", "program": "our DFT code", "energy_above_hull_meV_per_atom": 25, "magnetic_order": "none"}, "repeats": [{"of": "Boltzmann transport at a constant relaxation time", "report": ["It rests on VASP's bands in r²SCAN, with spin–orbit coupling. Only the bands were repeated. Any amount by which they were moved apart is set by the first code's gaps, and is unchecked. The interpolation, the sums and what is assumed of the scattering are the same for both codes.", "The bands then have a gap of 2.19 eV.", "At the same dopings, the Seebeck coefficients in μV/K are 560, 363, 177 and 53 at 300 K; 653, 455, 262 and 102 at 600 K; 710, 512, 317 and 142 at 900 K.", "The doped conductivities over the relaxation time, in 10¹⁸/(Ω m s), are 0.016, 0.16, 1.6 and 14 at 300 K; 0.015, 0.15, 1.5 and 14 at 600 K; 0.014, 0.14, 1.4 and 13 at 900 K."], "run_times": {"this_calculation": ["BoltzTraP2, band interpolation and Boltzmann transport (6 atoms, 7 bands, 141 irreducible k-points): 6 s on 4 vCPUs (AMD EPYC).", "BoltzTraP2, band interpolation and search for valleys (6 atoms, 7 bands, 141 irreducible k-points): 3 s on 4 vCPUs (AMD EPYC)."]}}], "notes_on_the_results": {"notes": ["The bands have a gap of 2.21 eV, against a gap of 2.21 eV without spin–orbit coupling.", "Within 0.3 eV of their top, the valence bands have maxima at Γ (one valley).", "The highest power factor is sought among the dopings of 10¹⁷ to 10²¹ per cm³ that give the coefficient the carriers' own sign, and leave the Fermi level within 0.5 eV of the gap. At 900 K it is still rising at one of those limits."], "on_the_method": {"known_error": "In our only tests with gaps over 1 eV in r²SCAN, on three oxides and TiCoSb, whose gaps reach 2.2 eV, it fell short of all 14 measured coefficients, typically by a third."}}, "run_times": {"this_property": ["Our DFT code, r²SCAN+SOC single point with band energies (6 atoms, 128 k-points, bands at 97 k-points): 7 s on 16 vCPUs (AMD EPYC).", "Our DFT code, r²SCAN+SOC single point with band energies, 2 runs (6 atoms, 128 k-points): 7 s (bands at 9 k-points) and 10 s (bands at 55 k-points) on 4 vCPUs (AMD EPYC).", "BoltzTraP2, band interpolation and Boltzmann transport (6 atoms, 7 bands, 141 irreducible k-points): 6 s on 4 vCPUs (AMD EPYC).", "BoltzTraP2, band interpolation and search for valleys (6 atoms, 7 bands, 141 irreducible k-points): 2 s on 4 vCPUs (AMD EPYC).", "Together these used 3.5 vCPU-minutes."]}}